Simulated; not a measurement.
{"formula": "CrB4", "space_group": "Pnnm", "property": "Raman spectrum", "method": {"name": "harmonic modes at Γ, from force constants by perturbation theory in r²SCAN", "program": "The DFT code, with our own scripts for the modes and their symmetries", "known_error": "In our tests on 8 metals, half of 23 measured Raman lines were met within 2.1%, but three were 13 to 15% off."}, "notes": ["The lines' areas aren't calculated.", "The k-points can move a metal's low modes far: in our tests a denser mesh raised one by half in one metal, and made a large imaginary one real in another."], "caution": "Some of these results are doubtful; see the notes after them.", "structure": {"cell": {"a": 4.705, "b": 5.445, "c": 2.846}, "sites": [["Cr", "2a", 0, 0, 0], ["B", "4g", 0.1632, 0.3684, 0], ["B", "4g", 0.2257, 0.6804, 0]], "relaxed_in": "r²SCAN", "starting_structure": "a calculated one from the Materials Project"}, "values": {"lines_allowed_by_symmetry": 12, "strongest_line_cm-1": null, "strongest_line_percent_of_area": null, "strongest_line_efficiency_1e-9_per_cm_per_sr": null, "total_efficiency_1e-9_per_cm_per_sr": null, "lines": [{"frequency_cm-1": 252, "symmetry": "Ag", "kinetic_energy_and_motion": "B 100%"}, {"frequency_cm-1": 434, "symmetry": "B3g", "kinetic_energy_and_motion": "B 100%"}, {"frequency_cm-1": 448, "symmetry": "B2g", "kinetic_energy_and_motion": "B 100%"}, {"frequency_cm-1": 535, "symmetry": "B1g", "kinetic_energy_and_motion": "B 100%"}, {"frequency_cm-1": 598, "symmetry": "Ag", "kinetic_energy_and_motion": "B 100%"}, {"frequency_cm-1": 626, "symmetry": "B2g", "kinetic_energy_and_motion": "B 100%; stretches B–B"}, {"frequency_cm-1": 704, "symmetry": "Ag", "kinetic_energy_and_motion": "B 100%; stretches B–B"}, {"frequency_cm-1": 707, "symmetry": "B3g", "kinetic_energy_and_motion": "B 100%; stretches B–B"}, {"frequency_cm-1": 724, "symmetry": "B1g", "kinetic_energy_and_motion": "B 100%"}, {"frequency_cm-1": 766, "symmetry": "B1g", "kinetic_energy_and_motion": "B 100%; stretches B–B"}, {"frequency_cm-1": 935, "symmetry": "B1g", "kinetic_energy_and_motion": "B 100%; stretches B–B"}, {"frequency_cm-1": 951, "symmetry": "Ag", "kinetic_energy_and_motion": "B 100%; stretches B–B"}], "optical_modes_by_where_symmetry_allows_them": {"Raman": "4Ag + 4B1g + 2B2g + 2B3g", "infrared": "2B1u + 5B2u + 5B3u", "neither Raman nor infrared": "3Au"}}, "ground_state": {"method": "r²SCAN", "program": "dft", "energy_above_hull_meV_per_atom": 0, "magnetic_order": "none"}, "notes_on_the_results": {"notes": ["In r²SCAN the crystal has no gap, so any laser would be in resonance.", "A separate calculation of its harmonic spectrum, by frozen waves, found no imaginary mode at its own wavevectors."]}, "run_times": {"this_property": ["r²SCAN DFPT Γ-point phonons with their ground state (10 atoms, 1,232 k-points): 3.5 min on 16 vCPUs (AMD EPYC)."]}}